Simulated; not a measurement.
{"formula": "LaCu2Ga2", "space_group": "I4/mmm", "property": "orbital make-up of the electronic states", "method": {"name": "r²SCAN, with Löwdin's projections of the states", "program": "our DFT code", "known_error": "In our tests on 61 crystals, our DFT code and VASP agreed within 0.05 eV on a centre and 1 point on a share nine times in ten, but another choice of orbitals often changes a share by 10 to 60% of itself, and typically moves a centre by 0.1 eV, or by 0.3 for an early metal's d and 0.7 for a metal's p."}, "notes": ["Our DFT code projects the states on free atoms' orbitals, made orthogonal by Löwdin's method, and our own script averages over energy, so counts and shares are approximate.", "A shell's centre is the mean energy of the middle 80% of its filled states, over all its element's atoms, and its marks are the means around their 10% and 90% points. Its count includes its share of the bonds, so a formally empty shell has one too.", "Energies are from the Fermi level, and states are counted down to −12 eV, or −17 for La 5d, Ga 4s and Ga 4p. A shell may have gaps between its marks, so its centre is a mean and needn't be a level. Weight in a distant band can pull a mark far out, and the centre too.", "Densities of states are of both spins, and are converged to about 5%, except beside narrow peaks and in dips. Those at the Fermi level are averaged over about 0.1 eV, so beside a steep edge they take in its tail.", "The rest of the states lies in shells that aren't named, such as most elements' outer s, or in no orbital, as between the atoms. Most metals' empty p shells aren't projected on, so their neighbours' counts and shares take in part of that weight.", "The d shell of La is wide enough to take in part of the neighbours' states, so its weight in the filled states and at the Fermi level can be too high.", "The f shell of La is empty in the free atom, so its count is mixed in from other states, and its weight in the filled states and at the Fermi level depends much on the projection."], "values": {"filled_shells": {"La 5d": {"electrons_per_atom": 2.2, "centre_eV": -2.2, "lower_mark_eV": -6.8, "upper_mark_eV": -0.2}, "La 4f": {"electrons_per_atom": 0.1, "centre_eV": -1.76, "lower_mark_eV": -4.6, "upper_mark_eV": -0.2}, "Cu 3d": {"electrons_per_atom": 9.7, "centre_eV": -3.1, "lower_mark_eV": -3.8, "upper_mark_eV": -2.3}, "Ga 4s": {"electrons_per_atom": 1.2, "centre_eV": -6.51, "lower_mark_eV": -8.3, "upper_mark_eV": -1.9}, "Ga 4p": {"electrons_per_atom": 2.5, "centre_eV": -2.45, "lower_mark_eV": -6.6, "upper_mark_eV": -0.3}}, "states_at_the_fermi_level_per_eV_per_atom": 0.55, "mean_states_per_eV_per_atom_in_ranges_from_the_fermi_level": {"−1.5 to 0 eV": 0.59, "−0.3 to 0 eV": 0.68, "0 to 0.3 eV": 0.45, "0 to 1.5 eV": 0.34}, "shares_at_the_fermi_level_percent": {"La 5d": 38, "Ga 4p": 38, "Cu 3d": 9, "Ga 4s": 4, "La 4f": 3, "the rest": 7}, "states_at_the_fermi_level_per_eV_per_atom_of_its_element": {"La 5d": 1.05, "La 4f": 0.082, "Cu 3d": 0.13, "Ga 4s": 0.052, "Ga 4p": 0.52}}, "structure": {"cell": {"a": 4.34, "c": 9.771}, "sites": [["La", "2a", 0, 0, 0], ["Cu", "4d", 0, 0.5, 0.25], ["Ga", "4e", 0, 0, 0.3703]], "relaxed_in": "r²SCAN", "starting_structure": "a calculated one from the Alexandria database"}, "ground_state": {"method": "r²SCAN", "program": "our DFT code", "energy_above_hull_meV_per_atom": 15, "magnetic_order": "none"}, "notes_on_the_results": {"notes": ["Within 1.5 eV of the Fermi level the density of states, per eV and atom and averaged over about 0.1 eV, is highest (0.83) at −0.35 eV. It stays above half of that from −1.63 to +0.23 eV, which reaches beyond those 1.5 eV. Within 1.5 eV of the Fermi level it is lowest (0.20) at the upper end of that range."]}, "run_times": {"this_property": ["Our DFT code, r²SCAN single point with density of states (5 atoms, 9×9×9 k-mesh, 17×17×17 k-mesh for the density of states): 45 s on 4 vCPUs (AMD EPYC)."]}}